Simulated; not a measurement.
{"formula": "ZrCuZn", "space_group": "P-6m2", "property": "electric field gradients and quadrupole couplings", "method": {"name": "r²SCAN", "program": "dft", "known_error": "In our tests on 74 crystals, 83 quadrupole couplings of various elements lay typically 10% from the measured ones, and within 25% four times in five, though small ones can be far off."}, "notes": ["The gradients are for atoms at rest. Vzz is the tensor's principal value of largest size. A coupling is the size of eQVzz/h, for the isotope's tabulated quadrupole moment Q (Stone, IAEA, INDC(NDS)-0833, 2021)."], "caution": "Some of these results are doubtful; see the notes after them.", "values": {"sites": {"Zr": {"Vzz_1e21_V_per_m2": 3.01, "asymmetry": 0.0, "isotope": "91Zr", "quadrupole_coupling_size_MHz": 12.8, "highest_NQR_line_MHz": 3.84}, "Cu": {"Vzz_1e21_V_per_m2": 3.88, "asymmetry": 0.0, "Vzz_axis": "along c", "isotope": "63Cu", "quadrupole_coupling_size_MHz": 20.7, "highest_NQR_line_MHz": 10.3}, "Zn": {"Vzz_1e21_V_per_m2": 7.18, "asymmetry": 0.0, "isotope": "67Zn", "quadrupole_coupling_size_MHz": 21.2, "highest_NQR_line_MHz": 6.36}}}, "structure": {"cell": {"a": 4.365, "c": 2.881}, "sites": [["Zr", "1a", 0, 0, 0], ["Cu", "1d", "1/3", "2/3", 0.5], ["Zn", "1f", "2/3", "1/3", 0.5]], "relaxed_in": "r²SCAN", "starting_structure": "a calculated one from the Alexandria database"}, "ground_state": {"method": "r²SCAN", "program": "dft", "energy_above_hull_meV_per_atom": 51, "magnetic_order": "none"}, "notes_on_the_results": {"notes": ["By Löwdin's projections, Cu's d orbitals hold 9.70 electrons, and dxy + dx²−y² − (dxz + dyz)/2 − dz² is −0.03, with z along the axis of Vzz. These counts move charge from anions to cations, so they compare only between sites with like neighbours, and to about 0.03 electron. A positive imbalance makes Vzz more positive, but uneven p orbitals, which aren't counted, often outweigh it.", "At Zr and Zn, a coarser mesh of k-points may change the gradient by up to a quarter, or by 0.04 × 10²¹ V/m² where it is small.", "The remaining notes are on the crystal's structure and ground state.", "Another structure of this formula, one from Alexandria in space group P-62m, lies 47 meV per atom below the crystal."]}, "run_times": {"this_property": ["r²SCAN single point with electric field gradients (3 atoms, 26,364 k-points): 32 s on 16 vCPUs (Intel Xeon).", "r²SCAN single point with electric field gradients (3 atoms, 10,108 k-points): 41 s on 4 vCPUs (Intel Xeon).", "r²SCAN single point (3 atoms, 5,175 k-points): 33 s on 4 vCPUs (Intel Xeon).", "Together these used 13 vCPU-minutes."]}}